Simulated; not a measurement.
{"formula": "MgSe2", "space_group": "Pa-3", "property": "point defect", "of": {"defect": "S on Se's site"}, "method": {"name": "r²SCAN supercell at one k-point, searched from several starting structures in PBEsol, corrected for its size, and set against HSE06's band edges", "program": "VASP 6.6.1, with our DFT code for the band edges and the permittivity, and pydefect 0.10.1 for the correction"}, "notes": ["The remaining notes are on the crystal's structure and ground state.", "The gap in r²SCAN is typically 20 to 30% too narrow, by our tests."], "caution": "Some of these results are doubtful; see the notes after them.", "structure": {"cell": {"a": 6.473}, "sites": [["Mg", "4a", 0, 0, 0], ["Se", "8c", 0.394, 0.394, 0.394]], "relaxed_in": "r²SCAN", "starting_structure": "a calculated one from the Materials Project"}, "values": {"host_band_gap_eV": 2.64, "stable_charges": [0, -1, -2], "transition_levels": [{"charges": "0/-1", "above_valence_band_eV": 2.13, "below_conduction_band_eV": 0.51}, {"charges": "-1/-2", "above_valence_band_eV": 2.4, "below_conduction_band_eV": 0.24}], "formation_energy_with_fermi_level_at_valence_band_top_eV": {"0": 0.3, "-1": 2.43, "-2": 4.83}, "formation_energy_with_fermi_level_in_mid_gap_eV": 0.3, "growth_for_these_energies": {"favours_the_defect": "most", "chemical_potentials_from_elements_at_0_K_eV": {"S": -0.37, "Se": 0.0}, "in_equilibrium_with": ["elemental Se", "solid MgS from the Materials Project"]}, "unpaired_electrons": {"0": 0, "-1": 1, "-2": 0}, "capture_of_a_carrier": {"charge_before": -1, "captures": "hole", "zero_phonon_line_eV": 2.13, "relaxation_energy_eV": 1.01, "mean_phonon_energy_meV": 23, "huang_rhys_factor": 44.3, "classical_barrier_to_nonradiative_capture_eV": 0.31, "emission_peak_if_radiative_eV": 1.11, "emission_width_at_300_K_eV": 0.56}}, "ground_state": {"method": "r²SCAN", "program": "our DFT code", "energy_above_hull_meV_per_atom": 0, "magnetic_order": "none"}, "notes_on_the_results": {"notes": ["Charges from +2 to −2 were calculated, in a supercell of 48 atoms whose images lie 11.2 Å apart. There, at one mean-value k-point, away from Γ, VASP relaxed 16 defect structures with PBEsol, and then, with r²SCAN, the best at each charge that the defect held. A relaxation stops, often at its first step in the second functional, once it is predicted to gain under 4 meV more in the first or 8 meV in the second, and that gain is counted. One that runs out of steps may have up to 50 meV left. The size correction (after Kumagai and Oba) uses a static permittivity of 10.1.", "Aligned by the mean electrostatic potential, HSE06's valence-band top lies 0.34 eV below r²SCAN's, and its conduction-band bottom 0.23 eV above r²SCAN's, whose gap is 2.07 eV with the supercell's settings. Unless it is said below, a deep level stays put while those edges move, so its depth changes by that edge's shift.", "At a charge of 0, it has 1 Se at 2.25 Å and 3 Mg at 2.65 Å, where Se had 1 Se at 2.38 Å and 3 Mg at 2.73 Å. At a charge of −1, with one unpaired electron and 90% of the atoms' spin on one Se and one S, it has 3 Mg at 2.50 Å and 1 Se at 2.75 Å, where Se had 1 Se at 2.38 Å and 3 Mg at 2.73 Å. At a charge of −2, it has 3 Mg at 2.41 Å, where Se had 1 Se at 2.38 Å and 3 Mg at 2.73 Å (of which 1 Se is now 3.33 Å away), and lies 0.6 Å off the site.", "At a charge of −1 the defect can capture a hole from the valence-band top, which frees 2.13 eV. The atoms then move, by 3.6 amu^½ Å in mass-weighted distance, and give 1.01 eV to phonons, so the emission peaks at 1.11 eV. Of that relaxation, 0.10 eV is the correction for the cell's size, mostly for the ions' polarisation beyond it. The motion and its forces are only those within the cell. By the forces that set off that motion, the phonons' mean energy is 23 meV, and so the Huang–Rhys factor is 44. That makes the band 0.36 eV wide at half its height in the cold, and 0.56 eV at 300 K. The two states' parabolas cross 0.31 eV up, which is the classical barrier to capture without light. Any error in HSE06's gap passes into these energies. Stiff modes rule the phonons' mean energy, so the Huang–Rhys factor is a lower bound. In our tests in GaN, this method's emission peaks were 0.15 to 0.9 eV too low.", "That near the conduction-band bottom, and at so high a charge, (−1/−2) may not lie in the gap at all, given the error of the correction for the cell's size.", "With the Fermi level less than 0.22 eV below the conduction-band bottom its energy is below zero, so it would form until it had pushed the Fermi level back.", "By this method, the last electron at a charge of −1 and −2 is bound hardly more deeply, if at all, than one that traps itself in the perfect crystal, which gains 0.68 eV with its self-interaction avoided. So it may belong or pass to the host, and those charges may not be stable. An electron that might trap itself beside it wasn't sought. Only the nearest neighbours are listed, so longer bonds may be left out. HSE06 often makes so wide a gap too narrow, by a few tenths of an eV or, in the widest, by over 2 eV, so levels may lie further from one edge or both than is given, and one just inside the true gap may be missed. The edges' error also passes into the formation energies of charged states, and of those with a shallow or localised carrier."], "on_the_method": {"known_error": "This sort of defect wasn't checked systematically, but donors' levels deeper than 0.1 eV were 0.4 eV from measured ones on average, and anion vacancies' 0.6 eV; formation energies were 0.5 eV off for Schottky and Frenkel pairs, nearly all in halides, and a like calculation of neutral oxygen vacancies was 0.8 eV off."}}, "run_times": {"this_property": ["Our DFT code, r²SCAN single point (12 atoms, 32 k-points): 5 s on 4 vCPUs (AMD EPYC).", "Our DFT code, HSE06 single point with band energies (12 atoms, 32 k-points, bands at 2 k-points): 33 s on 16 vCPUs (AMD EPYC).", "Our DFT code, r²SCAN single point with band energies (12 atoms, 5×5×5 k-mesh, bands at 4 k-points): 9 s on 4 vCPUs (AMD EPYC).", "Our DFT code, r²SCAN DFPT Γ-point phonons, permittivity and Born charges with their ground state (12 atoms, 54 k-points, further k-points of its own for the field's response): 22 s on 16 vCPUs (AMD EPYC).", "pydefect, finite-size charge corrections, 16 runs: 2 to 3 s each on 4 vCPUs (AMD EPYC), summing to 40 s.", "Its runs, timed or not, include those on the perfect crystal, and any on an element, but not those behind its hull of competing phases."]}}